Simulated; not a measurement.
{"formula": "Fe2CoPt4Cu", "space_group": "P4mm", "property": "plasma frequency and Fermi velocity", "method": {"name": "r²SCAN", "program": "The DFT code and BoltzTraP2 26.3.1", "known_error": "In our tests on 28 metals, its plasma frequencies missed the measured ones by 13% in the median and were mostly too high, most of all in the magnets Fe and FeSn, at 1.7 and 2.6 times the measured."}, "notes": ["BoltzTraP2 interpolated the bands from 200 irreducible k-points. The sums over the Fermi surface are at 300 K, without spin–orbit coupling. The plasma frequency is Drude's, unscreened. All electrons are taken to have one mean free path λ, which isn't calculated. Correlations that make electrons heavier are left out.", "These are the figures of the magnetic order that is given, and can change much with that order.", "The remaining notes are on the crystal's structure and ground state.", "r²SCAN puts the magnetic metals Cr, Fe and Co too low in energy beside many of their compounds, so one that has been made can seem unstable, most of all where that element is among its competing phases.", "r²SCAN can give a metal moments that are too large, or that the real one lacks, and can choose the wrong order."], "values": {"plasma_frequency_eV": 6.36, "rms_fermi_velocity_1e5_m_per_s": 5.75, "resistivity_times_mean_free_path_1e-16_ohm_m2": 8.65, "lowest_plasma_frequency_eV": 5.48, "highest_plasma_frequency_eV": 6.76, "resistivity_times_mean_free_path_along_best_axis_1e-16_ohm_m2": 7.07, "resistivity_times_mean_free_path_along_worst_axis_1e-16_ohm_m2": 15.7, "spin_polarisation_of_current_percent": 49}, "structure": {"cell": {"a": 2.728, "c": 14.667}, "sites": [["Fe", "1a", 0, 0, 0], ["Fe", "1a", 0, 0, 0.2543], ["Co", "1a", 0, 0, 0.5065], ["Pt", "1b", 0.5, 0.5, 0.1275], ["Pt", "1b", 0.5, 0.5, 0.3813], ["Pt", "1b", 0.5, 0.5, 0.6272], ["Pt", "1b", 0.5, 0.5, 0.8763], ["Cu", "1a", 0, 0, 0.7513]], "relaxed_in": "r²SCAN", "starting_structure": "a calculated one, made by putting other elements into a structure from the Materials Project or the Crystallography Open Database and relaxing it with the learned potential PET-OMat"}, "ground_state": {"method": "r²SCAN", "program": "dft", "energy_above_hull_meV_per_atom": 53, "magnetic_order": "ferromagnetic"}, "notes_on_the_results": {"notes": ["The plasma frequency is 6.76 eV in the ab plane and 5.48 along c, with a root mean square of 6.36.", "The resistivity times λ is 7.07 × 10⁻¹⁶ Ω m² in the ab plane and 15.7 along c, with a harmonic mean of 8.65.", "The mean plasma frequency is 5.50 eV for the majority spin and 3.20 eV for the minority spin, which add in squares. In these sums the two spins have 0.15 and 0.49 states per eV and atom, with root-mean-square velocities of 10.3 and 3.30 × 10⁵ m/s. With one relaxation time, the current's spin polarisation is 49%, in favour of the majority spin."]}, "run_times": {"this_property": ["r²SCAN single point with band energies, 3 runs (8 atoms, 784 k-points, spin-polarised): from 22 s (bands at 84 k-points) to 69 s (bands at 320 k-points) on 16 vCPUs, summing to 2.0 min.", "BoltzTraP2, band interpolation and Boltzmann transport, 2 runs (8 atoms): 36 s (24 bands, 200 irreducible k-points) and 43 s (25 bands, 84 irreducible k-points) on 4 vCPUs (Intel Xeon).", "Together these used 38 vCPU-minutes."]}}